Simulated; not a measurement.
{"formula": "FrAsS3", "space_group": "Immm", "property": "spin–orbit splittings at the band edges", "method": {"name": "r²SCAN with spin–orbit coupling", "program": "dft", "known_error": "In our tests on 11 semiconductors with no atom heavier than tellurium, r²SCAN's split-off energies were typically 5% under the measured ones (in Carrier and Wei, arXiv:cond-mat/0403409), while its gaps are usually too narrow, and its spin splittings have had only one test against measurement (Sakano et al., arXiv:1205.3005)."}, "notes": ["The bands, and so the gap, were made self-consistent with spin–orbit coupling, with no atom moved.", "The crystal has an inversion, which with time reversal keeps every level twofold, so no band's spins are split.", "Coordinates of k are in the reciprocal axes of the conventional cell.", "The remaining notes are on the crystal's structure and ground state.", "Nearly all the compounds of Fr from which the hull is built are copies of like elements' compounds, so a missing competing phase is likelier than usual.", "The gap in r²SCAN+rVV10 is typically 20 to 30% too narrow, by our tests."], "structure": {"cell": {"a": 7.317, "b": 8.806, "c": 9.851}, "sites": [["Fr", "4g", 0, 0.2641, 0], ["As", "4i", 0, 0, 0.34], ["S", "4h", 0, 0.1878, 0.5], ["S", "8m", 0.247, 0, 0.2321]], "relaxed_in": "r²SCAN+rVV10", "starting_structure": "a guess, made by putting other elements into another crystal's structure, with its cell estimated from like compounds, by learned potentials and a fit to DFT's volumes"}, "values": {"r²SCAN_gap_without_the_coupling_eV": 1.68, "r²SCAN_gap_with_the_coupling_eV": 1.68, "valence_top_at": "near k = (0, 0, 0.21)", "conduction_bottom_at": "Γ", "valence_spin_splitting_meV": 0, "valence_spin_splitting_coefficient_α_eV_Å": 0, "conduction_spin_splitting_meV": 0, "conduction_spin_splitting_coefficient_α_eV_Å": 0}, "ground_state": {"method": "r²SCAN+rVV10", "program": "dft", "energy_above_hull_meV_per_atom": 32, "magnetic_order": "none"}, "notes_on_the_results": {"notes": ["Without the coupling, neither edge is a threefold level that lies clear of the other bands, so no split-off energy is given."]}, "run_times": {"this_property": ["r²SCAN single point, 2 runs (10 atoms): 12 s (32 k-points) and 24 s (5×5×5 k-mesh) on 4 vCPUs (Intel Xeon).", "r²SCAN single point with band energies, 3 runs (10 atoms, 32 k-points): from 18 s (bands at 8 k-points) to 25 s (bands at 52 k-points) on 4 vCPUs (Intel Xeon), summing to 63 s.", "r²SCAN+SOC single point with band energies (10 atoms, 32 k-points, with a search for the band edges over many further k-points): 2.6 min on 16 vCPUs (Intel Xeon).", "Together these used 48 vCPU-minutes."]}}